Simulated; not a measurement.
{"material": "amorphous Ge₄₁As₂₈Te₃₁", "nominal_atomic_percent": {"As": 28.0, "Ge": 41.0, "Te": 31.0}, "how_its_cells_were_made": "A learned potential (a NEP) cooled 6 melts of about 100 atoms (starting temperature 1200 K) at 0.7 K/ps, under 0.3 GPa, and another, PET-MAD, annealed them. VASP, in r²SCAN+rVV10 without spin, then relaxed each glass's atoms and volume at 0 K. The melts were cooled under a load, which was chosen to bring six trial glasses near their measured densities. So fast a quench leaves more disorder than a real glass has, and the composition may really crystallise or unmix.", "cell": "Number 2 of 6. One cell's values scatter about the glass's.", "atoms_in_the_cell": {"As": 28, "Ge": 41, "Te": 31}, "structure": {"method": "A learned potential's quench, last relaxed in r²SCAN+rVV10 by our DFT code.", "cubic_cell_side_angstrom": 14.086, "positions_angstrom": {"As": [[1.2, 7.05, 2.07], [8.63, 7.09, 8.49], [9.16, 12.26, 0.71], [11.81, 13.22, 9.61], [11.74, 4.88, 9.21], [0.22, 9.33, 12.91], [13.72, 5.74, 11.34], [13.6, 11.43, 9.64], [3.49, 1.84, 3.21], [10.57, 11.48, 12.95], [10.34, 7.93, 10.24], [9.65, 12.07, 9.14], [13.32, 5.55, 1.67], [11.12, 6.6, 2.31], [9.91, 5.19, 7.56], [11.99, 8.69, 13.47], [5.36, 1.9, 9.82], [6.56, 2.03, 0.17], [10.36, 5.97, 4.83], [6.75, 12.31, 12.19], [7.78, 13.83, 6.4], [8.86, 9.06, 7.03], [7.03, 10.99, 0.17], [3.86, 12.7, 5.46], [2.97, 2.31, 9.3], [6.23, 8.64, 10.08], [2.24, 1.58, 7.02], [10.4, 8.45, 5.21]], "Ge": [[1.83, 5.33, 12.44], [12.56, 6.3, 13.46], [1.7, 7.49, 13.76], [9.89, 10.57, 2.37], [4.58, 3.34, 13.59], [4.02, 1.04, 5.48], [7.38, 4.25, 1.21], [3.03, 10.58, 11.38], [1.76, 0.32, 10.22], [12.18, 13.38, 5.99], [5.85, 1.69, 2.44], [0.08, 9.19, 2.54], [13.25, 6.54, 8.16], [2.88, 11.79, 3.27], [6.35, 1.66, 6.08], [11.8, 13.54, 1.85], [3.07, 11.35, 7.53], [0.87, 3.35, 5.73], [12.48, 2.68, 13.73], [9.06, 0.38, 4.22], [6.26, 12.5, 5.06], [10.5, 9.84, 8.65], [8.36, 9.0, 11.21], [5.57, 7.25, 12.15], [1.62, 12.63, 12.12], [12.83, 2.47, 3.92], [2.03, 0.27, 1.61], [8.81, 11.37, 11.31], [3.37, 8.01, 4.47], [5.3, 3.9, 11.29], [8.41, 3.79, 8.93], [6.52, 10.12, 4.72], [6.87, 6.68, 6.26], [11.32, 13.58, 12.01], [2.27, 2.75, 12.76], [5.38, 10.85, 10.72], [8.48, 8.96, 3.72], [6.27, 3.17, 7.96], [11.77, 8.98, 1.83], [13.16, 3.02, 8.19], [13.69, 8.16, 10.22]], "Te": [[4.72, 9.75, 2.79], [0.92, 2.82, 0.99], [9.94, 1.73, 9.32], [3.57, 13.87, 13.47], [10.09, 5.47, 0.07], [3.65, 5.88, 10.55], [7.72, 4.96, 11.2], [12.94, 6.05, 5.45], [5.14, 8.8, 6.52], [13.77, 2.0, 10.62], [12.77, 10.22, 7.46], [2.18, 8.88, 9.51], [7.38, 3.06, 4.09], [7.2, 6.73, 3.42], [4.88, 5.14, 7.06], [3.85, 9.04, 13.44], [1.3, 9.94, 4.81], [9.74, 1.61, 12.14], [0.75, 11.0, 0.77], [10.21, 11.82, 4.73], [1.27, 4.94, 7.92], [10.79, 1.97, 1.78], [13.28, 0.09, 13.62], [8.04, 8.56, 13.77], [2.81, 4.25, 3.94], [5.15, 12.52, 8.74], [6.23, 13.2, 2.52], [13.81, 13.93, 3.84], [10.85, 1.79, 5.78], [5.05, 5.49, 0.93], [0.93, 13.16, 7.99]]}}, "density": {"method": "The volume that VASP's r²SCAN+rVV10 gave after the learned potential's quench.", "known_error": "It was about 4% under the measured density in 32 chalcogenide glasses and films.", "g_per_cm3": 5.37}, "thermal_conductivity": {"method": "Calculated by the harmonic theory of Allen and Feldman, in r²SCAN+rVV10 without spin, by our plane-wave PAW DFT code. That relaxed the cell's atoms again at its volume, to 0.003 eV/Å, and found its force constants by perturbation theory, at 300 eV and Γ. They were interpolated to 4×4×4 wavevectors. The long-ranged forces of the Born charges are left out in this cell, where the filled and empty levels at that k-point, which may be a defect's, lie within 0.5 eV, and the levels there are smeared by 0.05 eV. A mode's diffusivity sums its couplings to the others by the heat flux, and we gave that sum's delta function a Gaussian's standard deviation of 0.41 meV, which is four spacings of the lower half of the modes. The modes have Bose–Einstein statistics, and the structure is frozen at every temperature. Anharmonicity, the long free paths of sound waves, any electrons' heat and a film's interfaces are left out.", "known_error": "It usually reads low, and it failed its check on changes. For about 35 chalcogenide glasses and films at room temperature, it gave a median of about 0.75 of the measured value, and 0.6 to 1.15 for eight in ten. Most bulk selenides read about 0.7, as did Ge₂Sb₂Te₅, the best-measured film, while one laboratory's films and two Te-rich glasses mostly read high. It followed the changes among bulk Ge–Ga–Se glasses, but among like tellurides it did worse than assuming none. Other temperatures are unchecked, and many such glasses soften or crystallise below 600 K.", "at_300_k_w_per_m_k": 0.171, "along_x_y_and_z_at_300_k_w_per_m_k": [0.179, 0.159, 0.174], "by_temperature_w_per_m_k": {"100 K": 0.155, "150 K": 0.164, "200 K": 0.168, "250 K": 0.17, "300 K": 0.171, "400 K": 0.172, "500 K": 0.172, "600 K": 0.172}}, "run_times": ["r²SCAN+rVV10 relaxation, perturbation theory and Allen–Feldman sums in our DFT code (100 atoms): 847 s on 16 vCPUs (AMD EPYC)."]}